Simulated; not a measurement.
{"formula": "Bi2Se3", "space_group": "R-3m", "property": "a dopant's or impurity's charge states, levels and formation energy", "of": {"defect": "Cr on Bi's site"}, "series": ["Guests on Bi's site in Bi2Se3 (R-3m)", "Cr on Bi's site in different crystals"], "results": {"r²SCAN+rVV10": {"method": {"name": "r²SCAN+rVV10 supercell at one k-point, searched from several starting structures in PBEsol, corrected for its size, and set against HSE06's band edges, with the energies of the states that are stable or nearly so from a larger supercell of 95 atoms at four k-points", "program": "VASP 6.6.1 for the supercells and the alignment of the band edges, and our DFT code for the host's permittivities, gap in HSE06 and competing phases, with our own scripts for the search, the relaxations and the size correction", "known_error": "As it's run here, against 45 measured levels of 3d metals on a site (19 in Si or Ge), this method was 0.21 eV off on average, or 17% of the gap (101% at worst), and mostly too high, where guessing mid-gap is 24% off. Any that it didn't find in the gap (8) count as at its edge. That missed our pass mark, since it often mistook the change from one guest to another. As it's run here, 30 levels of 3d metals were 0.19 eV from measured ones on average, or 22% of their mean depth, and mostly too high. Any that it didn't find in the gap (1) count as at its edge. For impurities of all sorts it missed our pass mark in Ge, since it lacked over a fifth of the levels and it often mistook the change from one guest to another: 29 levels were 24% of the gap off on average, and mostly too high. The tests of the method as it's run here weren't blind: the calculation, and our rules for which values count, were refined after results on those cases had been seen, though nothing was fitted to them. With earlier builds and no larger supercell, a blind test passed our mark on 28 levels of Ti to Cu, nearly all in tetrahedral semiconductors, whose depths were 0.18 eV from measured ones on average (21% of the mean depth), though both in gaps of over 3.5 eV were 0.8 eV too high. Formation energies were checked only for 8 interstitial 3d metals in Si, and were 0.43 eV (16%) from measured ones on average, and mostly too low.", "formation_energies": "They are VASP's, all lowered by 0.02 eV, which is our DFT code's difference from it on single points at a charge of 0, each with its own elements. That is because VASP's PAW files here are lighter."}, "values": {"host_band_gap_in_HSE06_eV": 0.81, "stable_charges": [0], "further_charges_may_be_stable": true, "transition_levels": [], "formation_energy_with_fermi_level_at_valence_band_top_eV": {"0": 0.59, "-1": 1.7}, "formation_energy_with_fermi_level_in_mid_gap_eV": 0.59, "growth_for_these_energies": {"favours_the_defect": "most", "chemical_potentials_from_elements_at_0_K_eV": {"Cr": -1.02, "Bi": 0.0}, "in_equilibrium_with": ["solid BiCrSe₃ (structure by analogy)"]}, "unpaired_electrons": {"0": 3}}, "bader_charges": {"method": "Bader's partition of r²SCAN+rVV10's density in our DFT code, on VASP's structures and spins, in units of e. They are usually much smaller than formal charges.", "by_the_cell's_charge": {"0": {"guest": 1.27, "atom_that_it_replaces": 1.11, "nearest_neighbours": [{"element": "Se", "count": 6, "mean_charge": -0.8, "in_the_perfect_crystal": -0.78}]}}}, "second_code": {"method": "Our DFT code repeated the stable states in r²SCAN+rVV10 as single points on VASP's structures and spins, with its own PAW files and its own energies of the elements. It then searched each for a lower electronic state, with the spin free and the atoms held. The structures, the band edges, any change in a larger supercell and any hydrogen-like estimate are taken from the first calculation, so those aren't checked.", "formation_energy_from_the_elements_in_mid_gap": {"VASP_eV": -0.41, "dft_eV": -0.44, "difference_as_percent": -5.6}, "search_by_charge": {"0": "It found no state more than 0.05 eV lower."}}}, "HSE06": {"method": {"name": "HSE06 supercell at one k-point, with the atoms relaxed from where r²SCAN+rVV10 left them after a search in PBEsol, and corrected for its size, with r²SCAN+rVV10's changes of energy in a larger supercell of 95 atoms at four k-points", "program": "Our DFT code, after the semilocal runs in VASP 6.6.1, with our own scripts for the search, the relaxations and the size correction", "known_error": "As it's run here, against 45 measured levels of 3d metals on a site (19 in Si or Ge), this method was 0.18 eV off on average, or 16% of the gap (101% at worst), where guessing mid-gap is 24% off. Any that it didn't find in the gap (7) count as at its edge. That missed our pass mark, since it often mistook the change from one guest to another. As it's run here, 30 levels of 3d metals were 0.18 eV from measured ones on average, or 21% of their mean depth. Any that it didn't find in the gap (5) count as at its edge. For impurities of all sorts it missed our pass mark in Ge, since it lacked over a fifth of the levels and it often mistook the change from one guest to another: 30 levels were 24% of the gap off on average, and mostly too high. The tests of the method as it's run here weren't blind: the calculation, and our rules for which values count, were refined after results on those cases had been seen, though nothing was fitted to them."}, "values": {"host_band_gap_eV": 0.84, "stable_charges": [0], "transition_levels": []}}, "DD-RSH-CAM": {"method": {"name": "DD-RSH-CAM supercell at one k-point, with the atoms relaxed from where r²SCAN+rVV10 left them after a search in PBEsol, and corrected for its size, with r²SCAN+rVV10's changes of energy in a larger supercell of 95 atoms at four k-points", "program": "Our DFT code, after the semilocal runs in VASP 6.6.1, with our own scripts for the search, the relaxations and the size correction", "known_error": "As it's run here, against 42 measured levels of 3d metals on a site (19 in Si or Ge), this method was 0.23 eV off on average, or 19% of the gap (89% at worst), where guessing mid-gap is 24% off. Any that it didn't find in the gap (7) count as at its edge. That missed our pass mark, since it often mistook the change from one guest to another. It gave no value for 3 more. As it's run here, 27 levels of 3d metals were 0.44 eV from measured ones on average, or 51% of their mean depth. We count that as a miss. Any that it didn't find in the gap (7) count as at its edge. It gave no value for 3 more, which may be the harder ones. For impurities of all sorts it missed our pass mark in Ge, since it lacked over a fifth of the levels and it often mistook the change from one guest to another: 30 levels were 23% of the gap off on average, and mostly too high. The tests of the method as it's run here weren't blind: the calculation, and our rules for which values count, were refined after results on those cases had been seen, though nothing was fitted to them."}, "values": {"host_band_gap_eV": 0.75, "stable_charges": [0, -1], "transition_levels": [{"charges": "0/-1", "above_valence_band_eV": 0.49, "below_conduction_band_eV": 0.26}], "capture_of_a_carrier": {"charge_before": -1, "captures": "hole", "zero_phonon_line_eV": 0.49, "relaxation_energy_eV": 0.51, "mean_phonon_energy_meV": 15, "huang_rhys_factor": 35.3, "classical_barrier_to_nonradiative_capture_eV": 0.0, "emission_peak_if_radiative_eV": null, "emission_width_at_300_K_eV": null}}}}, "agreement": "The functionals r²SCAN+rVV10, HSE06 and DD-RSH-CAM disagree on whether this defect can turn negative (an acceptor level): in r²SCAN+rVV10 and HSE06 it is stable at a charge of 0; in DD-RSH-CAM at 0 and −1. A level counts here however deep it is, and needn't dope the crystal. Further charges may be stable in r²SCAN+rVV10. No level has a value in two of them. These results aren't independent: the hybrids start from r²SCAN+rVV10's structures and spins, or from each other's, and try no other charge, and r²SCAN+rVV10 takes HSE06's band edges.", "formation_energy_from_the_elements_in_mid_gap": {"about": "The guest comes from its element at 0 K, and any atom that it replaces returns to its own, so no compound limits their chemical potentials. The Fermi level is in the middle of HSE06's gap, and each method has its own lowest charge there. The elements have r²SCAN's structures and magnetic orders in each method, but for weak moments and moves worth under 0.05 eV, and any change that r²SCAN found in a larger supercell is added in each. Unless it's noted otherwise, the r²SCAN and rev-vdW-DF2 values are VASP's, shifted by our DFT code's difference from it on single points in r²SCAN. The HSE06 value comes from the same code and supercells as its levels, with no dispersion forces. The rev-vdW-DF2 value comes from single points in VASP on r²SCAN's structures and spins, at each charge within 0.5 eV of the lowest in r²SCAN. HSE06's and rev-vdW-DF2's formation energies haven't been checked against measurements. HSE06's value rests on elemental Cr, and a hybrid is poorly suited to a magnetic metal.", "r²SCAN+rVV10": {"program": "VASP, shifted towards our DFT code", "charge": 0, "energy_eV": -0.44}, "HSE06": {"program": "our DFT code", "charge": 0, "energy_eV": -0.81, "by_charge_with_fermi_level_at_valence_band_top_eV": {"0": -0.81}}, "rev-vdW-DF2": {"program": "VASP, shifted towards our DFT code", "charge": 0, "energy_eV": 0.08}, "agreement": {"on_the_sign": "too near zero to tell", "spread_eV": 0.89, "spread_as_percent_of_the_mean_size": 201}}, "explaining_quantities": {"about": "These are for the first supercell, and the charges that came out stable, except those whose energy is only an estimate. Each functional relaxes from the last one's structure, and stops once it's predicted to gain under 8 meV more (16 in r²SCAN, after its first step), so distances may be a few hundredths of an Å off its own minimum, or still the last one's. One k-point can split bonds that should be equal, by as much as 6% for a soft centre in a narrow gap, and so a splitting of that size doesn't show a real distortion. A guest's move off its site may be false too. Orbitals are Kohn–Sham ones at the supercell's one k-point, which misses the band edges, and count from that functional's own valence-band top with no correction for the cell's charge, so they aren't transition levels. The nearest atoms needn't all be bonded.", "host_band_edges_on_r²SCAN+rVV10's_structure_with_the_mean_potentials_aligned": {"r²SCAN+rVV10": {"valence_band_top_eV": 0.0, "conduction_band_bottom_eV": 0.59}, "HSE06": {"valence_band_top_eV": -0.17, "conduction_band_bottom_eV": 0.64}}, "host_static_permittivity_in_r²SCAN_principal_values": [14.5, 81.7, 81.7], "r²SCAN+rVV10": {"moments_and_shares": "within VASP's atomic spheres", "nearest_atoms_of_the_replaced_atom_Å": {"Se": [2.84, 2.85, 2.86, 3.07, 3.07, 3.07]}, "by_charge": {"0": {"nearest_atoms_Å": {"Se": [2.57, 2.58, 2.58, 2.65, 2.65, 2.65]}, "guest_off_its_site_Å": 0.31, "largest_move_of_a_host_atom_Å": 0.46, "the_cell's_moment_μB": 3, "moment_on_the_guest_μB": 2.86, "highest_filled_orbital": {"eV": -0.25, "percent_on_the_guest": 6}, "lowest_empty_orbital": {"eV": 0.98, "percent_on_the_guest": 30}}}}, "HSE06": {"moments_and_shares": "Hirshfeld's and Voronoi's, in our DFT code", "nearest_atoms_of_the_replaced_atom_Å": {"Se": [2.84, 2.84, 2.85, 3.06, 3.06, 3.07]}, "by_charge": {"0": {"nearest_atoms_Å": {"Se": [2.58, 2.58, 2.58, 2.64, 2.64, 2.64]}, "guest_off_its_site_Å": 0.32, "largest_move_of_a_host_atom_Å": 0.44, "the_cell's_moment_μB": 3, "moment_on_the_guest_μB": 3.15, "highest_filled_orbital": {"eV": -0.28, "percent_on_the_guest": 2}, "lowest_empty_orbital": {"eV": 1.3, "percent_on_the_guest": 10}}}}, "DD-RSH-CAM": {"moments_and_shares": "Hirshfeld's and Voronoi's, in our DFT code", "nearest_atoms_of_the_replaced_atom_Å": {"Se": [2.84, 2.84, 2.85, 3.07, 3.07, 3.07]}, "by_charge": {"0": {"nearest_atoms_Å": {"Se": [2.6, 2.6, 2.6, 2.66, 2.66, 2.66]}, "guest_off_its_site_Å": 0.31, "largest_move_of_a_host_atom_Å": 0.43, "the_cell's_moment_μB": 3, "moment_on_the_guest_μB": 3.23, "highest_filled_orbital": {"eV": -0.32, "percent_on_the_guest": 1}, "lowest_empty_orbital": {"eV": 1.23, "percent_on_the_guest": 8}}, "-1": {"nearest_atoms_Å": {"Se": [2.65, 2.71, 2.76, 2.83, 2.83, 2.92]}, "guest_off_its_site_Å": 0.22, "largest_move_of_a_host_atom_Å": 0.32, "the_cell's_moment_μB": 4, "moment_on_the_guest_μB": 3.82, "highest_filled_orbital": {"eV": -0.23, "percent_on_the_guest": 15}, "lowest_empty_orbital": {"eV": 1.32, "percent_on_the_guest": 1}}}}}, "structure": {"host": {"relaxed_in": "r²SCAN+rVV10", "relaxed_by": "our DFT code", "cell": {"a": 4.145, "c": 29.28}, "sites": [["Bi", "6c", 0, 0, 0.3994], ["Se", "3a", 0, 0, 0], ["Se", "6c", 0, 0, 0.2143]], "starting_structure": "a measured one from the Crystallography Open Database"}, "defect_in_r²SCAN+rVV10": {"supercell_vectors_Å": [[-10.362, 3.589, 0.0], [-4.145, -4.786, -9.76], [-6.217, -5.982, 9.76]], "the_16_nearest_atoms_from_the_guest_by_charge_Å": {"0": [["Se", -1.75, -1.01, 1.59], ["Se", -0.01, 2.03, 1.59], ["Se", 1.75, -1.02, 1.6], ["Se", -1.88, 1.09, -1.52], ["Se", 0.01, -2.18, -1.51], ["Se", 1.88, 1.09, -1.52], ["Bi", 2.04, 3.52, 0.3], ["Bi", -2.05, 3.52, 0.3], ["Bi", 4.07, -0.01, 0.31], ["Bi", -2.04, -3.53, 0.32], ["Bi", 2.05, -3.53, 0.31], ["Bi", -4.09, 0.0, 0.31], ["Bi", 2.06, -1.21, -3.54], ["Bi", -2.08, -1.21, -3.56], ["Bi", 0.01, 2.4, -3.58], ["Se", -0.02, 4.78, -1.63]]}}}, "notes": {"on all the methods": ["Charges from +3 to −1 were calculated, in a supercell of 50 atoms whose images lie 11.0 Å apart. There, at one mean-value k-point, away from Γ, VASP relaxed 48 defect structures with PBEsol, and then, with r²SCAN+rVV10, the best at each charge that the defect held. A relaxation stops, often at its first step in the second functional, once it is predicted to gain under 4 meV more in the first or 8 meV in the second (16 after its first step), and that gain is counted. One that runs out of steps may have up to 50 meV left. The size correction (after Kumagai and Oba) uses a static permittivity of 15 to 82 by axis. Of the structures in PBEsol, 16 began from random distortions, at charges of 0 and −1, and twelve of these came to no usable end. Where PBEsol left other forms near the best there, the lowest few were relaxed in r²SCAN+rVV10 too. That stage found no clearly lower state that is counted.", "Only the nearest neighbours are listed, so longer bonds may be left out.", "Every value leaves out spin–orbit coupling, which in r²SCAN+rVV10 narrows the host's gap by 0.55 eV (91%).", "The host was relaxed with its symmetry kept. On a coarser k-mesh that both codes took, VASP's gap with the supercell's PAW files differs from our DFT code's in HSE06 by +0.001 eV (+0.1%), and in DD-RSH-CAM by +0.022 eV (+3.0%).", "DD-RSH-CAM's share of exact exchange comes from the electronic permittivity in r²SCAN, and wasn't made self-consistent. Fitted to the screening in the random-phase approximation on r²SCAN's bands, its inverse range is 1.19 Å⁻¹.", "Spin–orbit coupling closes the host's gap in r²SCAN, or nearly does, and may invert its bands, so that gap's change may understate how far the edges move.", "The search can still miss a lower structure. In 91 settled defects of a random sample, twelve further random starting structures at each charge that they held lowered the least energy at some Fermi level by over 0.1 eV in 11, in r²SCAN's first supercell. The median of those falls was 0.4 eV (17% of the gap), and the largest 1.9 eV. Counting unstable charges too, 27 of 424 states fell by over 0.1 eV. This record's values include no such further random structures.", "To scale any error here, 0.1 eV is 12% of this crystal's gap in HSE06. The tests and other runs of ours that the methods' notes cite mostly used earlier builds of the programs."], "on r²SCAN+rVV10": ["Aligned by the mean electrostatic potential, HSE06's valence-band top lies 0.17 eV below r²SCAN+rVV10's, and its conduction-band bottom 0.05 eV above r²SCAN+rVV10's, whose gap is 0.59 eV with the supercell's settings. Unless it is said below, a deep level stays put while those edges move, so its depth changes by that edge's shift.", "With r²SCAN+rVV10, VASP also relaxed the states that are stable or nearly so in a larger supercell, of 95 atoms whose images lie 14.3 Å apart, and corrected them likewise. That changed their energies by +0.11 eV at 0. In that cell they and the perfect crystal were last relaxed with four k-points in place of one, which by itself changed their energies by up to 0.16 eV. The results include those changes, while the structures are the first cell's. Any other charge takes the change of the nearest one that was repeated. Counting from the valence-band top, the first cell alone gave no level in the gap. A still larger cell might move the formation energy by up to as much again, either way.", "The defect is neutral at every Fermi level, with no level in the gap. No positive state was found to be stable in the gap (though the crossing (+3/0) lies only 0.47 eV inside the valence band). No negative state was found to be stable in the gap (though the crossing (0/−1) lies only 0.30 eV inside the conduction band).", "At a charge of 0, with three unpaired electrons and 88% of the atoms' spin on one Cr, it has 6 Se at 2.57 to 2.65 Å, where Bi had 6 Se at 2.85 to 3.08 Å, and lies 0.3 Å off the site.", "Where Cr has a partly filled d or f shell, its levels are less sure, since r²SCAN misplaces such a shell. At a charge of +3 a state with two unpaired electrons lay lowest in PBEsol, but had some of its charge in a band. So the one that was kept, with no unpaired electrons, may be an excited state, and that charge more stable than it seems.", "No formation energy is given at a charge of +3, where the spin that lay lowest in PBEsol had some of its charge in a band, so that the one that was kept may be an excited state.", "At a charge of −1, where it isn't stable, the last carriers may be the band's own, which only so small a cell holds near the defect.", "The chemical potentials rest on energies at 0 K in r²SCAN+rVV10, by our DFT code, of the elements, the host and any competing phases, each relaxed within its symmetry and searched for lower magnetic states in small cells. Those phases were picked from lists of known and predicted crystals by earlier calculations and learned potentials' estimates, so one may have been missed. Unmeasured cells that seem to be only the host with a little of the guest weren't counted.", "The formation energy depends only on the difference between the two chemical potentials, and other pairs may give the same.", "The potentials depend on a compound of which our lists have no measured structure. If it isn't really so stable, the defect would usually cost less."], "on HSE06": ["Our DFT code then relaxed the perfect cell and four of the defect's structures in HSE06, on the same lattice but without dispersion forces. The perfect cell's atoms moved by up to 0.03 Å, which gained 0.04 eV, and the defect's structures were given the same moves beforehand. The valence-band top and the gap of 0.84 eV are HSE06's by our DFT code for the crystal's own cell, whose atoms were relaxed likewise, but on a k-mesh and with its symmetry kept. That widened the gap by 0.03 eV.", "At each structure's end our DFT code searched for a lower electronic state, with the net spin free. The atoms were held in that search, so it can miss a state that is lower only once they have moved. At a charge of +3 it found a state 0.83 eV lower, with a net moment of 0.0 μB, which isn't counted, since a carrier is in a band or a wide orbital there, which gains too much by exchange with itself in so small a cell.", "With r²SCAN+rVV10, VASP also relaxed the states that are stable or nearly so in a larger supercell, of 95 atoms whose images lie 14.3 Å apart, and corrected them likewise. That changed their energies by +0.11 eV at 0. In that cell they and the perfect crystal were last relaxed with four k-points in place of one, which by itself changed their energies by up to 0.16 eV. HSE06 wasn't run in that cell, and its energies at those charges are given the same changes. Any other charge takes the change of the nearest one that was repeated.", "The defect is neutral at every Fermi level, with no level found in the gap. No positive state was found to be stable in the gap. No negative state was found to be stable in the gap (though the crossing (0/−1) lies only 0.05 eV inside the conduction band).", "Counting from the valence-band top, the study from r²SCAN+rVV10's energies, in HSE06's gap of 0.81 eV on r²SCAN's structure, has no level in the gap.", "At a charge of 0, with three unpaired electrons and 91% of the atoms' spin on one Cr, it has 6 Se at 2.58 to 2.64 Å, where Bi had 6 Se at 2.84 to 3.07 Å, and lies 0.3 Å off the site.", "The defect's own relaxation in HSE06 gained 0.16 eV at +3, 0.02 eV at 0 and 0.08 eV at −1.", "Where Cr has a partly filled d or f shell, its levels are less sure, since its starting structures and spins come from semilocal functionals, and a hybrid too can misplace such a shell."], "on DD-RSH-CAM": ["Our DFT code then relaxed the perfect cell and four of the defect's structures in DD-RSH-CAM, on the same lattice but without dispersion forces. The perfect cell's atoms moved by up to 0.01 Å, which gained 0.01 eV, and the defect's structures were given the same moves beforehand. The valence-band top and the gap of 0.75 eV are DD-RSH-CAM's by our DFT code for the crystal's own cell, whose atoms were relaxed likewise, but on a k-mesh and with its symmetry kept. That widened the gap by 0.02 eV. DD-RSH-CAM's share of exact exchange falls from 100% at short range to 6% at long range, which is the inverse of the crystal's electronic permittivity, and is half way between at 0.4 Å.", "At each structure's end our DFT code searched for a lower electronic state, with the net spin free. The atoms were held in that search, so it can miss a state that is lower only once they have moved. For the states that count it found none more than 0.03 eV lower.", "With r²SCAN+rVV10, VASP also relaxed the states that are stable or nearly so in a larger supercell, of 95 atoms whose images lie 14.3 Å apart, and corrected them likewise. That changed their energies by +0.11 eV at 0. In that cell they and the perfect crystal were last relaxed with four k-points in place of one, which by itself changed their energies by up to 0.16 eV. DD-RSH-CAM wasn't run in that cell, and its energies at those charges are given the same changes. Any other charge takes the change of the nearest one that was repeated.", "As the Fermi level rises through the gap, the defect's charge goes from 0 to −1. (0/−1) lies 0.49 eV above the valence-band top and 0.26 eV below the conduction-band bottom. No positive state was found to be stable in the gap.", "Counting from the valence-band top, the study from r²SCAN+rVV10's energies, in HSE06's gap of 0.8 eV, has no level in the gap.", "At a charge of 0, with three unpaired electrons and 90% of the atoms' spin on one Cr, it has 6 Se at 2.60 to 2.66 Å, where Bi had 6 Se at 2.85 to 3.08 Å, and lies 0.3 Å off the site. At a charge of −1, with four unpaired electrons and 95% of the atoms' spin on one Cr, it has 6 Se at 2.65 to 2.92 Å, where Bi had 6 Se at 2.85 to 3.08 Å.", "In DD-RSH-CAM some of the charge is in a band at a charge of +3, so that state is left out.", "The defect's own relaxation in DD-RSH-CAM gained 0.03 eV at 0 and 0.12 eV at −1.", "At a charge of −1 the defect can capture a hole from the valence-band top, which frees 0.49 eV. The atoms then move, by 4.5 amu^½ Å in mass-weighted distance, and give 0.51 eV to phonons, which is more than that, so it gives off no light. Of that relaxation, 0.08 eV is the correction for the cell's size, mostly for the ions' polarisation beyond it. The motion and its forces are only those within the cell. By the forces that set off that motion, the phonons' mean energy is 15 meV, and so the Huang–Rhys factor is 35. The two states' parabolas cross 0.00 eV up, which is the classical barrier to capture without light. Any error in DD-RSH-CAM's gap passes into these energies. Stiff modes rule the phonons' mean energy, so the Huang–Rhys factor is a lower bound. This isn't the light of a transition within Cr's own d or f shells, which wasn't calculated. This hybrid's light, as it's calculated here, wasn't checked against measurement. This capture's relaxation rests on one k-point in the first supercell, and has no usable check on more. ", "Where Cr has a partly filled d or f shell, its levels are less sure, since its starting structures and spins come from semilocal functionals, and a hybrid too can misplace such a shell."]}, "run_times": ["HSE06 single point, with a search for lower states, in our DFT code (50 atoms): 289 s on 8 vCPUs (AMD EPYC).", "HSE06 relaxation, with a search for lower states, in our DFT code, 5 runs (50 atoms): 289 to 5,730 s each on 8 vCPUs (AMD EPYC, Intel Xeon).", "HSE06 band edges of the host in our DFT code, 2 runs (5 atoms): 9 to 12 s each on 16 vCPUs (AMD EPYC).", "HSE06 relaxation of the host's own cell in our DFT code (5 atoms): 45 s on 8 vCPUs (Intel Xeon).", "DD-RSH-CAM single point, with a search for lower states, in our DFT code, 2 runs (50 atoms): 938 to 1,283 s each on 8 vCPUs (Intel Xeon).", "DD-RSH-CAM relaxation, with a search for lower states, in our DFT code, 5 runs (50 atoms): 475 to 2,083 s each on 8 vCPUs (AMD EPYC).", "DD-RSH-CAM band edges of the host in our DFT code, 2 runs (5 atoms): 12 to 19 s each on 16 vCPUs (AMD EPYC).", "DD-RSH-CAM relaxation of the host's own cell in our DFT code (5 atoms): 32 s on 8 vCPUs (AMD EPYC).", "HSE06 single point of a reference in our DFT code, 2 runs (2 atoms): 22 to 29 s each on 8 vCPUs (AMD EPYC).", "r²SCAN+rVV10 single point, with a search for lower states, in our DFT code, 2 runs (50 atoms): 72 to 74 s each on 8 vCPUs (AMD EPYC, Intel Xeon).", "r²SCAN+rVV10 single point of a reference in our DFT code, 2 runs (2 atoms): 6 to 7 s each on 8 vCPUs (AMD EPYC, Intel Xeon)."]}